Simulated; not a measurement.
{"material": "monolayer WSi₂N₄ on 1T-TaSe₂", "family": "contacts to monolayer semiconductors", "design": {"channel": "WSi2N4", "contact": "1T-TaSe2", "face": null}, "system": "monolayer WSi₂N₄ on 1T-TaSe₂", "channel": "WSi₂N₄", "contact": "1T-TaSe₂", "contact_structure": "1T", "contact_face": "(0001)", "method": "One unstrained sheet on a slab of the contact, relaxed in r²SCAN+rVV10 by our DFT code, with 0.1 eV of Gaussian smearing, from a structure that the learned potential PET-MAD had chosen and relaxed. The Fermi level and the electrostatic potential are from r²SCAN+rVV10 single points in our DFT code. The work of separation is from r²SCAN+rVV10 single points on the whole and its two parts, in our DFT code. The free sheet's HSE06 band edges, from our DFT code, with corrections for spin–orbit coupling and the k-mesh from r²SCAN+rVV10 in VASP 6.6.1 (our patched build), are placed by the electrostatic potential at the sheet's innermost atoms. The values are the cells' weighted mean. The contact's top face has distorted and its underside hasn't, so the change in the vacuum level is counted from that top face, with the sheet removed and the contact's atoms left in place. That face's work function is from a single point on each bare slab, in r²SCAN+rVV10 in our DFT code, and wasn't checked against experiment.", "check_against_measurements": {"summary": "Against published spectra of 18 monolayers on clean conductors (such as those of Bruix et al.), hole barriers were 0.20 eV off (root mean square, and 0.64 at worst), and the change from one channel to another 0.13 eV off, while three monolayer transistors' electron barriers (Xing et al. and Liu et al.) were 0.16 to 0.63 eV under the calculated ones. The change from one contact to another is much less sure: in those spectra it was 0.23 eV off, no better than predicting no change (0.20), and in devices, mostly of thicker flakes that were calculated as one sheet, it was 0.34 eV off against 0.42, a gain that rests on one laboratory's series, with only 5 of 14 large calculated changes measured at half their size or more. One more measured contact gave no result, as its relaxation didn't settle. A later comparison, with one spectrum each of MoSSe, WSSe, PtTe₂, phosphorene, arsenene and PbI₂ (such as that of Sakano et al.), was worse: their hole barriers were 0.38 eV off (0.73 for phosphorene), and a change of channel 0.41 eV, against 0.73 for predicting none. Beyond those, only the dichalcogenides of Mo and W, PtSe₂, InSe and GaSe were compared. The other properties, the metallic compounds and most of the other contacts weren't.", "properties": {"electron barrier": {"bar": "missed, with an error of 0.23 eV in a change of contact in spectra, against 0.20 for predicting no change, though it met the bar in devices and, over all the spectra, for a change of channel", "least_change_taken_as_resolved": "0.45 eV"}, "hole barrier": {"bar": "missed, with an error of 0.23 eV in a change of contact in spectra, against 0.20 for predicting no change, though it met the bar in devices and, over all the spectra, for a change of channel", "least_change_taken_as_resolved": "0.45 eV"}}, "failed": {"a barrier's change between two contacts, against spectra": "an error in a change of 0.23 eV, against a bar of 0.40 and 0.20 for predicting no change, though it beat that against devices"}}, "limits": "This is an ideal, clean and static contact to an undoped sheet, unlike a metal that is evaporated straight onto one. The free sheet's edges are moved rigidly, which leaves out the contact's screening of the gap and the mixing of their states. Barriers read from transistors can be far lower. Only pure Fe, Co and Ni have spin, and no charge density wave is looked for, though a contact's free top layer can relax into one. The sheet can shift one thin slab's work function by up to about 0.3 eV.", "definitions": "The electron barrier is the sheet's conduction edge less the Fermi level, and the hole barrier the Fermi level less its valence edge. The spacing is between the two facing planes of atoms. Each element of the sheet's lower face counts as a plane of its own, and the spacing is to the mean height of whichever lies lower. The work of separation parts the two without letting either relax.", "free_sheet": {"structure": "MoSi₂N₄ type (α₁)", "lattice_A": [2.892, 2.892], "ionisation_energy_eV": 5.548, "electron_affinity_eV": 2.854}, "values": {"electron_barrier_eV": 2.006, "hole_barrier_eV": 0.688, "work_function_of_slab_underside_eV": 4.824, "work_function_of_bare_top_face_eV": 5.034, "vacuum_level_change_on_adding_sheet_eV": -0.179, "rigid_work_of_separation_J_per_m2": 0.307, "spacing_between_outer_planes_A": 3.347}, "cells": [{"contact_thickness": "2 layers", "contact_strains": [-0.003, -0.003], "area_A2": 94.15, "weight": 1, "values": {"electron_barrier_eV": 2.006, "hole_barrier_eV": 0.688, "work_function_of_slab_underside_eV": 4.824, "work_function_of_bare_top_face_eV": 5.034, "vacuum_level_change_on_adding_sheet_eV": -0.179, "rigid_work_of_separation_J_per_m2": 0.307, "spacing_between_outer_planes_A": 3.347}, "largest_force_eV_per_A": 0.035, "structure_from_learned_potential": {"cell_A": [[-2.892, 10.018, 0.0], [-7.23, -7.513, 0.0], [0.0, 0.0, 34.175]], "symbols": ["W", "N", "Si", "N", "N", "Si", "N", "W", "N", "Si", "N", "N", "Si", "N", "W", "N", "Si", "N", "N", "Si", "N", "W", "N", "Si", "N", "N", "Si", "N", "W", "N", "Si", "N", "N", "Si", "N", "W", "N", "Si", "N", "N", "Si", "N", "W", "N", "Si", "N", "N", "Si", "N", "W", "N", "Si", "N", "N", "Si", "N", "W", "N", "Si", "N", "N", "Si", "N", "W", "N", "Si", "N", "N", "Si", "N", "W", "N", "Si", "N", "N", "Si", "N", "W", "N", "Si", "N", "N", "Si", "N", "W", "N", "Si", "N", "N", "Si", "N", "Se", "Se", "Se", "Se", "Se", "Se", "Se", "Se", "Se", "Ta", "Ta", "Ta", "Ta", "Ta", "Ta", "Ta", "Ta", "Ta", "Se", "Se", "Se", "Se", "Se", "Se", "Se", "Se", "Se", "Se", "Se", "Se", "Se", "Se", "Se", "Se", "Se", "Se", "Ta", "Ta", "Ta", "Ta", "Ta", "Ta", "Ta", "Ta", "Ta", "Se", "Se", "Se", "Se", "Se", "Se", "Se", "Se", "Se"], "positions_A": [[-8.079, 3.231, 23.666], [-8.08, 4.9, 24.938], [-8.08, 4.899, 26.663], [-6.634, 4.065, 27.173], [-8.079, 4.901, 22.396], [-8.076, 4.901, 20.663], [-6.629, 4.065, 20.168], [-9.524, 5.736, 23.668], [-9.526, 7.405, 24.94], [-9.526, 7.403, 26.665], [-8.08, 6.569, 27.173], [-9.525, 7.406, 22.401], [-9.522, 7.408, 20.672], [-8.076, 6.574, 20.172], [-10.971, 8.241, 23.671], [-10.972, 9.91, 24.94], [-10.972, 9.908, 26.666], [-9.526, 9.073, 27.174], [-10.972, 9.911, 22.402], [-10.972, 9.911, 20.672], [-9.526, 9.079, 20.177], [-6.633, 5.735, 23.668], [-6.634, 7.405, 24.94], [-6.634, 7.403, 26.666], [-5.188, 6.569, 27.174], [-6.633, 7.406, 22.402], [-6.631, 7.405, 20.673], [-5.186, 6.567, 20.18], [-8.079, 8.24, 23.67], [-8.08, 9.91, 24.94], [-8.08, 9.908, 26.666], [-6.634, 9.074, 27.174], [-8.079, 9.91, 22.402], [-8.077, 9.91, 20.672], [-6.632, 9.075, 20.174], [-9.525, 10.745, 23.669], [-9.526, 12.414, 24.938], [-9.526, 12.412, 26.664], [-8.08, 11.578, 27.173], [-9.525, 12.414, 22.397], [-9.524, 12.412, 20.665], [-8.075, 11.579, 20.171], [-5.188, 8.24, 23.671], [-5.188, 9.91, 24.94], [-5.188, 9.908, 26.665], [-3.742, 9.074, 27.174], [-5.188, 9.91, 22.401], [-5.187, 9.91, 20.672], [-3.744, 9.073, 20.173], [-6.633, 10.744, 23.671], [-6.634, 12.414, 24.94], [-6.634, 12.412, 26.666], [-5.188, 11.578, 27.174], [-6.633, 12.413, 22.402], [-6.63, 12.413, 20.674], [-5.184, 11.58, 20.174], [-8.079, 13.248, 23.669], [-8.081, 14.918, 24.94], [-8.08, 14.917, 26.666], [-6.634, 14.082, 27.175], [-8.079, 14.917, 22.402], [-8.076, 14.915, 20.672], [-6.628, 14.082, 20.178], [-2.296, 8.241, 23.67], [-2.296, 9.91, 24.938], [-2.296, 9.908, 26.664], [-0.85, 9.074, 27.173], [-2.296, 9.91, 22.397], [-2.296, 9.911, 20.664], [-0.851, 9.074, 20.169], [-3.741, 10.745, 23.668], [-3.742, 12.414, 24.939], [-3.742, 12.412, 26.665], [-2.296, 11.578, 27.172], [-3.741, 12.415, 22.399], [-3.738, 12.417, 20.667], [-2.294, 11.582, 20.165], [-5.187, 13.249, 23.671], [-5.188, 14.918, 24.941], [-5.188, 14.917, 26.667], [-3.742, 14.082, 27.174], [-5.187, 14.919, 22.405], [-5.185, 14.919, 20.678], [-3.739, 14.089, 20.174], [-6.633, 15.753, 23.672], [-6.634, 17.423, 24.941], [-6.634, 17.421, 26.666], [-5.188, 16.587, 27.175], [-6.634, 17.424, 22.404], [-6.634, 17.423, 20.676], [-5.189, 16.588, 20.181], [-1.915, 6.746, 16.626], [-4.42, 4.164, 16.641], [-0.931, 3.294, 16.632], [-6.746, 1.674, 16.693], [-3.399, 0.782, 16.892], [-0.014, -0.002, 16.702], [-5.743, -1.654, 16.886], [-5.352, 7.557, 16.884], [-7.725, 5.024, 16.712], [-2.437, 4.724, 15.218], [-4.741, 1.956, 15.104], [-1.663, 1.187, 15.107], [-6.954, -0.351, 15.1], [-3.868, -1.109, 15.093], [-3.665, 8.135, 15.101], [-6.08, -3.41, 15.098], [-5.884, 5.843, 15.101], [-8.211, 3.09, 14.981], [-7.714, -2.217, 13.5], [-2.898, 2.78, 13.493], [-6.81, -5.513, 13.558], [-5.275, 0.258, 13.311], [-1.977, -0.564, 13.312], [-8.696, 1.061, 13.578], [-4.337, -3.013, 13.305], [-3.871, 6.13, 13.497], [-6.209, 3.642, 13.571], [-1.928, 6.678, 10.271], [-4.338, 4.174, 10.271], [-0.964, 3.339, 10.271], [-6.748, 1.67, 10.271], [-3.374, 0.835, 10.271], [0.0, 0.0, 10.271], [-5.784, -1.67, 10.271], [-5.302, 7.513, 10.271], [-7.712, 5.009, 10.271], [-2.41, 4.731, 8.637], [-4.82, 2.226, 8.637], [-1.446, 1.391, 8.637], [-7.23, -0.278, 8.637], [-3.856, -1.113, 8.637], [-3.374, 8.07, 8.637], [-6.266, -3.618, 8.637], [-5.784, 5.565, 8.637], [-8.194, 3.061, 8.637], [-7.712, -2.226, 7.0], [-2.892, 2.783, 7.0], [-6.748, -5.565, 7.0], [-5.302, 0.278, 7.0], [-1.928, -0.556, 7.0], [-8.676, 1.113, 7.0], [-4.338, -3.061, 7.0], [-3.856, 6.122, 7.0], [-6.266, 3.618, 7.0]]}, "structure_after_dft": {"cell_A": [[-2.892, 10.018, 0.0], [-7.23, -7.513, 0.0], [0.0, 0.0, 34.175]], "symbols": ["W", "N", "Si", "N", "N", "Si", "N", "W", "N", "Si", "N", "N", "Si", "N", "W", "N", "Si", "N", "N", "Si", "N", "W", "N", "Si", "N", "N", "Si", "N", "W", "N", "Si", "N", "N", "Si", "N", "W", "N", "Si", "N", "N", "Si", "N", "W", "N", "Si", "N", "N", "Si", "N", "W", "N", "Si", "N", "N", "Si", "N", "W", "N", "Si", "N", "N", "Si", "N", "W", "N", "Si", "N", "N", "Si", "N", "W", "N", "Si", "N", "N", "Si", "N", "W", "N", "Si", "N", "N", "Si", "N", "W", "N", "Si", "N", "N", "Si", "N", "Se", "Se", "Se", "Se", "Se", "Se", "Se", "Se", "Se", "Ta", "Ta", "Ta", "Ta", "Ta", "Ta", "Ta", "Ta", "Ta", "Se", "Se", "Se", "Se", "Se", "Se", "Se", "Se", "Se", "Se", "Se", "Se", "Se", "Se", "Se", "Se", "Se", "Se", "Ta", "Ta", "Ta", "Ta", "Ta", "Ta", "Ta", "Ta", "Ta", "Se", "Se", "Se", "Se", "Se", "Se", "Se", "Se", "Se"], "positions_A": [[-8.09, 3.218, 23.612], [-8.09, 4.887, 24.864], [-8.09, 4.888, 26.598], [-6.645, 4.053, 27.092], [-8.09, 4.888, 22.36], [-8.089, 4.887, 20.624], [-6.642, 4.051, 20.134], [-9.536, 5.722, 23.613], [-9.536, 7.392, 24.865], [-9.536, 7.392, 26.6], [-8.09, 6.557, 27.092], [-9.535, 7.393, 22.365], [-9.536, 7.394, 20.631], [-8.091, 6.559, 20.136], [-10.982, 8.227, 23.615], [-10.982, 9.897, 24.865], [-10.982, 9.896, 26.6], [-9.536, 9.062, 27.093], [-10.983, 9.897, 22.365], [-10.985, 9.898, 20.631], [-9.539, 9.065, 20.143], [-6.644, 5.722, 23.614], [-6.644, 7.392, 24.865], [-6.644, 7.392, 26.6], [-5.198, 6.557, 27.093], [-6.645, 7.392, 22.364], [-6.645, 7.391, 20.63], [-5.199, 6.553, 20.145], [-8.09, 8.227, 23.615], [-8.09, 9.897, 24.865], [-8.09, 9.896, 26.6], [-6.644, 9.062, 27.093], [-8.09, 9.896, 22.364], [-8.091, 9.897, 20.63], [-6.645, 9.061, 20.136], [-9.536, 10.731, 23.614], [-9.537, 12.401, 24.864], [-9.536, 12.401, 26.599], [-8.091, 11.566, 27.092], [-9.536, 12.4, 22.361], [-9.536, 12.399, 20.625], [-8.088, 11.566, 20.136], [-5.199, 8.227, 23.615], [-5.198, 9.897, 24.865], [-5.198, 9.897, 26.599], [-3.752, 9.062, 27.093], [-5.199, 9.896, 22.364], [-5.199, 9.896, 20.629], [-3.755, 9.059, 20.137], [-6.644, 10.731, 23.615], [-6.644, 12.401, 24.865], [-6.644, 12.401, 26.6], [-5.198, 11.566, 27.092], [-6.644, 12.4, 22.365], [-6.643, 12.4, 20.63], [-5.196, 11.567, 20.139], [-8.091, 13.235, 23.614], [-8.091, 14.904, 24.865], [-8.09, 14.905, 26.6], [-6.644, 14.07, 27.093], [-8.09, 14.904, 22.365], [-8.089, 14.902, 20.63], [-6.641, 14.069, 20.143], [-2.307, 8.227, 23.614], [-2.306, 9.897, 24.864], [-2.306, 9.897, 26.599], [-0.861, 9.062, 27.092], [-2.308, 9.896, 22.361], [-2.309, 9.897, 20.625], [-0.863, 9.061, 20.135], [-3.752, 10.731, 23.613], [-3.752, 12.401, 24.864], [-3.752, 12.401, 26.599], [-2.306, 11.566, 27.092], [-3.752, 12.401, 22.363], [-3.751, 12.403, 20.627], [-2.306, 11.567, 20.132], [-5.198, 13.235, 23.615], [-5.198, 14.905, 24.866], [-5.198, 14.905, 26.6], [-3.752, 14.07, 27.093], [-5.198, 14.905, 22.367], [-5.198, 14.906, 20.633], [-3.751, 14.074, 20.142], [-6.645, 15.74, 23.616], [-6.645, 17.41, 24.866], [-6.644, 17.41, 26.6], [-5.198, 16.575, 27.093], [-6.646, 17.41, 22.367], [-6.646, 17.408, 20.633], [-5.202, 16.574, 20.146], [-1.907, 6.743, 16.673], [-4.404, 4.163, 16.686], [-0.921, 3.3, 16.681], [-6.737, 1.672, 16.774], [-3.387, 0.801, 16.927], [-0.006, 0.004, 16.764], [-5.742, -1.654, 16.926], [-5.333, 7.556, 16.921], [-7.71, 5.026, 16.772], [-2.423, 4.728, 15.242], [-4.749, 1.991, 15.152], [-1.625, 1.224, 15.158], [-6.975, -0.332, 15.152], [-3.862, -1.1, 15.147], [-3.615, 8.129, 15.155], [-6.089, -3.426, 15.152], [-5.848, 5.812, 15.156], [-8.177, 3.07, 15.084], [-7.702, -2.217, 13.547], [-2.89, 2.785, 13.538], [-6.785, -5.519, 13.636], [-5.273, 0.263, 13.382], [-1.957, -0.559, 13.396], [-8.684, 1.065, 13.633], [-4.325, -3.02, 13.391], [-3.857, 6.131, 13.541], [-6.205, 3.642, 13.624], [-1.928, 6.678, 10.468], [-4.338, 4.174, 10.468], [-0.964, 3.339, 10.468], [-6.748, 1.67, 10.468], [-3.374, 0.835, 10.468], [0.0, 0.0, 10.468], [-5.784, -1.67, 10.468], [-5.302, 7.513, 10.468], [-7.712, 5.009, 10.468], [-2.41, 4.731, 8.834], [-4.82, 2.226, 8.834], [-1.446, 1.391, 8.834], [-7.23, -0.278, 8.834], [-3.856, -1.113, 8.834], [-3.374, 8.07, 8.834], [-6.266, -3.618, 8.834], [-5.784, 5.565, 8.834], [-8.194, 3.061, 8.834], [-7.712, -2.226, 7.192], [-2.892, 2.783, 7.192], [-6.748, -5.565, 7.192], [-5.302, 0.278, 7.192], [-1.928, -0.556, 7.192], [-8.676, 1.113, 7.192], [-4.338, -3.061, 7.192], [-3.856, 6.122, 7.192], [-6.266, 3.618, 7.192]]}}], "notes_on_the_results": {"notes": ["the contact's top layer has distorted, by up to 0.26 Å, as in a charge density wave that fits this cell or by the sheet's pull, while the slab's bottom was held flat, so the barriers include any change that this makes in the contact"]}, "run_times": ["starting structure from the learned potential PET-MAD (145 atoms): 187 s on 16 vCPUs (AMD EPYC).", "r²SCAN+rVV10 relaxation in our DFT code (145 atoms): 671 s on 60 vCPUs (AMD EPYC).", "r²SCAN+rVV10 single point in our DFT code (145 atoms): 287 s on 60 vCPUs (AMD EPYC).", "r²SCAN+rVV10 single points on the whole and its two parts in our DFT code (145 atoms): 228 s on 60 vCPUs (Intel Xeon).", "single point in r²SCAN+rVV10, in our DFT code (54 atoms): 141 s on 16 vCPUs (Intel Xeon)."]}